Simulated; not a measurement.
{"formula": "AgF", "space_group": "Fm-3m", "property": "the gap and the moments in HISS, a hybrid with two range separations", "method": {"name": "a middle-range hybrid, starting from the crystal as relaxed in r²SCAN", "program": "dft", "run_in": "HISS", "in_general": "HISS has exact exchange only at middle range (Lucero et al., 2012). Spin–orbit coupling and zero-point motion are left out. Allowing for those, in our tests it usually beat HSE06 in main-group semiconductors above 1.5 eV (tetrahedral ones mostly within 0.3), copper and silver halides, and wide-gap ionic crystals, though there it stays too narrow. Narrower gaps were too wide, and transition-metal oxides' by up to 3 eV. The DFT code gives the levels and the moments, and our own scripts find the band edges among them.", "caveats": ["The authors of HISS fitted its three parameters partly to the band gaps of a small set of solids, and this crystal may have been among them."]}, "notes": ["The DFT code calculated the crystal as relaxed in r²SCAN, with no atom moved, in HISS, which has exact exchange only at middle range, on PBE: at most 36%, where two electrons are 0.8 Å apart, and none where they meet or are far apart."], "values": {"band_gap_by_HISS_in_eV": 2.28, "excess_of_the_least_direct_gap_over_the_band_gap_by_HISS_in_eV": 1.78}, "structure": {"cell": {"a": 4.921}, "sites": [["Ag", "4a", 0, 0, 0], ["F", "4b", 0.5, 0.5, 0.5]], "relaxed_in": "r²SCAN", "starting_structure": "a measured one from the Crystallography Open Database"}, "notes_on_the_results": {"notes": ["Band gap (HISS): 2.28 eV, indirect, from L to Γ. The least direct gap is 4.06 eV, at Γ.", "Band gap (r²SCAN): none, or under 0.05 eV, as the valence and conduction bands touch or nearly do. The density of states at the Fermi level, averaged over about 0.1 eV, is 0.06 per eV per atom."]}, "run_times": {"this_calculation": ["HISS single point with band energies (2 atoms, 8×8×8 k-mesh, bands at 1 k-point): 38 s on 16 vCPUs (Intel Xeon)."]}}